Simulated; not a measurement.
{"formula": "La2Cu2Al", "space_group": "P4/mbm", "property": "orbital make-up of the electronic states", "method": {"name": "r²SCAN, with Löwdin's projections of the states", "program": "our DFT code", "known_error": "In our tests on 61 crystals, our DFT code and VASP agreed within 0.05 eV on a centre and 1 point on a share nine times in ten, but another choice of orbitals often changes a share by 10 to 60% of itself, and typically moves a centre by 0.1 eV, or by 0.3 for an early metal's d and 0.7 for a metal's p."}, "notes": ["Our DFT code projects the states on free atoms' orbitals, made orthogonal by Löwdin's method, and our own script averages over energy, so counts and shares are approximate.", "A shell's centre is the mean energy of the middle 80% of its filled states, over all its element's atoms, and its marks are the means around their 10% and 90% points. Its count includes its share of the bonds, so a formally empty shell has one too.", "Energies are from the Fermi level, and states are counted down to −12 eV, or −17 for La 5d and Al 3p. A shell may have gaps between its marks, so its centre is a mean and needn't be a level. Weight in a distant band can pull a mark far out, and the centre too.", "Densities of states are of both spins, and are converged to about 5%, except beside narrow peaks and in dips. Those at the Fermi level are averaged over about 0.1 eV, so beside a steep edge they take in its tail.", "The rest of the states lies in shells that aren't named, such as most elements' outer s, or in no orbital, as between the atoms. Most metals' empty p shells aren't projected on, so their neighbours' counts and shares take in part of that weight.", "The d shell of La is wide enough to take in part of the neighbours' states, so its weight in the filled states and at the Fermi level can be too high.", "The f shell of La is empty in the free atom, so its count is mixed in from other states, and its weight in the filled states and at the Fermi level depends much on the projection."], "structure": {"cell": {"a": 7.627, "c": 3.989}, "sites": [["La", "4g", 0.1834, 0.6834, 0], ["Cu", "4h", 0.3827, 0.8827, 0.5], ["Al", "2b", 0, 0, 0.5]], "relaxed_in": "r²SCAN", "starting_structure": "a calculated one from the Alexandria database"}, "values": {"filled_shells": {"La 5d": {"electrons_per_atom": 2.3, "centre_eV": -2.09, "lower_mark_eV": -4.7, "upper_mark_eV": -0.2}, "La 4f": {"electrons_per_atom": 0.2, "centre_eV": -1.48, "lower_mark_eV": -3.7, "upper_mark_eV": -0.2}, "Cu 3d": {"electrons_per_atom": 9.7, "centre_eV": -3.35, "lower_mark_eV": -3.9, "upper_mark_eV": -2.8}, "Al 3p": {"electrons_per_atom": 2.2, "centre_eV": -1.56, "lower_mark_eV": -3.8, "upper_mark_eV": -0.3}}, "states_at_the_fermi_level_per_eV_per_atom": 0.68, "mean_states_per_eV_per_atom_in_ranges_from_the_fermi_level": {"−1.5 to 0 eV": 0.63, "−0.3 to 0 eV": 0.78, "0 to 0.3 eV": 0.67, "0 to 1.5 eV": 0.75}, "shares_at_the_fermi_level_percent": {"La 5d": 56, "Al 3p": 17, "La 4f": 6, "Cu 3d": 5, "the rest": 16}, "states_at_the_fermi_level_per_eV_per_atom_of_its_element": {"La 5d": 0.96, "La 4f": 0.11, "Cu 3d": 0.077, "Al 3p": 0.57}}, "ground_state": {"method": "r²SCAN", "program": "our DFT code", "energy_above_hull_meV_per_atom": 45, "magnetic_order": "none"}, "notes_on_the_results": {"notes": ["Within 1.5 eV of the Fermi level the density of states, per eV and atom and averaged over about 0.1 eV, is highest (1.12) at +0.80 eV. It stays above half of that from −1.13 to +1.23 eV. Within 1.5 eV of the Fermi level it is lowest (0.34) at the lower end of that range.", "The remaining notes are on the crystal's structure and ground state.", "Another structure of this formula, one from Alexandria in space group Immm, lies 36 meV per atom below the crystal."]}, "run_times": {"this_property": ["Our DFT code, r²SCAN single point with density of states (10 atoms, 225 k-points, 1,377-point k-mesh for the density of states): 30 s on 16 vCPUs (Intel Xeon)."]}}